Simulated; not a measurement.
{"formula": "SrSnS3", "space_group": "Pnma", "property": "point defect", "of": {"defect": "La on Sr's site"}, "method": {"name": "r²SCAN supercell at one k-point, searched from several starting structures in PBEsol, corrected for its size, and set against HSE06's band edges", "program": "VASP 6.6.1, with our DFT code for the band edges and the permittivity, and pydefect 0.10.1 for the correction"}, "notes": ["Charges from +1 to −1 were calculated, in a supercell of 80 atoms whose images lie 11.4 Å apart. There, at one mean-value k-point, away from Γ, VASP relaxed ten defect structures with PBEsol, and then, with r²SCAN, the best at each charge that the defect held. A relaxation stops, often at its first step in the second functional, once it is predicted to gain under 4 meV more in the first or 8 meV in the second, and that gain is counted. One that runs out of steps may have up to 50 meV left. The size correction (after Kumagai and Oba) uses a static permittivity of 14 to 20 by axis.", "Only the nearest neighbours are listed, so longer bonds may be left out.", "The remaining notes are on the crystal's structure and ground state.", "The gap in r²SCAN is typically 20 to 30% too narrow, by our tests."], "caution": "Some of these results are doubtful; see the notes after them.", "structure": {"cell": {"a": 8.336, "b": 3.888, "c": 14.179}, "sites": [["Sr", "4c", 0.0754, 0.25, 0.1769], ["Sn", "4c", 0.3278, 0.25, 0.9422], ["S", "4c", 0.2039, 0.25, 0.785], ["S", "4c", 0.3472, 0.25, 0.5047], ["S", "4c", 0.4737, 0.25, 0.1043]], "relaxed_in": "r²SCAN", "starting_structure": "a calculated one from the Materials Project"}, "values": {"host_band_gap_eV": 1.61, "stable_charges": [1, 0], "transition_levels": [{"charges": "+1/0", "above_valence_band_eV": 1.58, "below_conduction_band_eV": 0.03, "kind": "shallow donor"}], "formation_energy_with_fermi_level_at_valence_band_top_eV": {"+1": -1.06, "0": 0.52}, "formation_energy_with_fermi_level_in_mid_gap_eV": -0.26, "growth_for_these_energies": {"favours_the_defect": "most", "chemical_potentials_from_elements_at_0_K_eV": {"La": -5.66, "Sr": -4.53}, "in_equilibrium_with": ["solid SnS₂ from the Materials Project", "solid Sr₂SnS₄ (structure by analogy)", "solid Sn₂S₃ from the Materials Project", "solid La₂SnS₅ from the Materials Project"]}}, "ground_state": {"method": "r²SCAN", "program": "our DFT code", "energy_above_hull_meV_per_atom": 4, "magnetic_order": "none"}, "notes_on_the_results": {"notes": ["Aligned by the mean electrostatic potential, HSE06's valence-band top lies 0.36 eV below r²SCAN's, and its conduction-band bottom 0.12 eV above r²SCAN's, whose gap is 1.12 eV with the supercell's settings. These values leave out spin–orbit coupling, which hardly changes the ground state's gap. Unless it is said below, a deep level stays put while those edges move, so its depth changes by that edge's shift.", "The level (+1/0) is shallow: no deeper state of its electron was found by a search that began in PBEsol, and a hydrogen-like model with a calculated band mass of 0.61 free-electron masses binds it by roughly 0.029 eV.", "At a charge of +1, it has 9 S at 3.00 to 3.41 Å, where Sr had 9 S at 3.08 to 3.48 Å.", "These energies put the crystal 4 meV per atom above its competing phases of other formulas, which is within the functional's error, so it is taken as level with them, which narrows the chemical potentials' range or fixes them.", "Where La has a partly filled d or f shell, its levels are less sure, since r²SCAN misplaces such a shell. At a charge of −1 the extra electrons spread widely from each of the search's usual starting structures that settled in PBEsol, whose conduction band lies too low. So four distorted starting structures were relaxed again at a k-point where that band lies 0.20 eV higher. None gave a settled structure with those electrons localised in the gap. A DX centre isn't ruled out.", "With the Fermi level less than 1.06 eV above the valence-band top its energy is below zero, so it would form until it had pushed the Fermi level back."], "on_the_method": {"known_error": "Twenty donors' levels were 0.15 eV from measured ones on average, but the seven deeper than 0.1 eV were 0.4 off and the worst 1.4; formation energies were 0.5 eV off for Schottky and Frenkel pairs, nearly all in halides, and a like calculation of neutral oxygen vacancies was 0.8 eV off."}}, "run_times": {"this_property": ["Our DFT code, r²SCAN single point (20 atoms, 24 k-points): 17 s on 4 vCPUs (AMD EPYC).", "Our DFT code, HSE06 single point with band energies (20 atoms, 32 k-points, bands at 4 k-points): 2.6 min on 32 vCPUs (AMD EPYC).", "Our DFT code, r²SCAN single point with band energies (20 atoms, 42 k-points, bands at 4 k-points): 23 s on 4 vCPUs (AMD EPYC).", "Our DFT code, r²SCAN DFPT Γ-point phonons, permittivity and Born charges with their ground state (20 atoms, 60 k-points, further k-points of its own for the field's response): 1.7 min on 16 vCPUs (AMD EPYC).", "pydefect, finite-size charge corrections, 14 runs: 2 to 5 s each on 4 vCPUs (AMD EPYC), summing to 39 s.", "Its runs, timed or not, include those on the perfect crystal, and any on an element, but not those behind its hull of competing phases."]}}